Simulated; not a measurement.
{"formula": "CdIn2Te4", "space_group": "I-4", "property": "relaxed structure and ground state", "method": {"name": "AM05", "program": "VASP 6.6.1", "in_general": "The crystal is relaxed with density functional theory in VASP, a plane-wave PAW code, using AM05, a GGA functional, with spin. DFT starts from a learned potential's guess (PET-MAD or PET-OMat) where that lies near the starting structure, and from the starting structure too where the guess goes far. A few collinear magnetic orders are tried wherever a moment survives, and the relaxation keeps the starting symmetry unless such an order lowers it. All this is at 0 K, for perfectly ordered crystals, without zero-point energy, spin–orbit coupling, a Hubbard U or long-range dispersion forces. VASP gives the energies, forces and stresses, and our own optimiser moves the atoms and the cell, with the stress corrected for the finite cutoff.", "caveats": ["Spin–orbit coupling, which is left out, may narrow this gap. In our tests on 257 tellurides, pooled over methods from PBE and r²SCAN to hybrids and G₀W₀, it took 0.2 eV off the gap in the median, and up to 0.6."]}, "structure": {"cell": {"a": 6.305, "c": 12.52}, "sites": [["Cd", "2a", 0, 0, 0], ["In", "2b", 0, 0, 0.5], ["In", "2c", 0, 0.5, 0.25], ["Te", "8g", 0.2251, 0.2719, 0.6371]], "relaxed_in": "AM05", "starting_structure": "a measured one from the Crystallography Open Database", "before_relaxation": {"space_group": "I-4", "cell": {"a": 6.205, "c": 12.401}, "sites": [["Cd", "2a", 0, 0, 0], ["In", "2b", 0, 0, 0.5], ["In", "2c", 0, 0.5, 0.25], ["Te", "8g", 0.24, 0.26, 0.63]]}}, "values": {"volume_Å3_per_atom": 35.55, "density_g_per_cm3": 5.69, "formation_energy_eV_per_atom": -0.346, "band_gap_eV": 0.89, "least_direct_gap_eV": 0.89, "magnetic_order": "none"}, "measured": ["Measured at an unlisted temperature: a = 6.205 Å and c = 12.401 Å (Hahn et al., Zeitschrift für anorganische und allgemeine Chemie 279, 241, 1955; COD 1537379). The relaxed volume is 4.2% larger. In the measured cell, the relaxed fractional coordinates put every atom within 0.15 Å of its measured place."], "notes_on_the_results": {"notes": ["Relaxed CdIn₂Te₄: space group I-4, 7 atoms in the primitive cell, 35.55 Å³ per atom, 5.69 g/cm³", "Neighbours: Cd has 4 Te at 2.83 Å [CdTe₄ tetrahedron, angles 105 to 112°]. In1 has 4 Te at 2.81 Å [InTe₄ tetrahedron, angles 105 to 112°]. In2 has 4 Te at 2.82 Å [InTe₄ tetrahedron, angles 105 to 120°]. Te has 2 In at 2.81 and 2.82 Å and 1 Cd at 2.83 Å.", "Formation energy: −0.346 eV per atom, from hcp Cd (space group P6_3/mmc), tetragonal In (space group I4/mmm) and trigonal Te (space group P3_121).", "Magnetism: no moments survive from a start with parallel spins.", "Band gap (AM05): 0.89 eV, direct, at Γ. Spin–orbit coupling, which is left out, may narrow this gap. In our tests on 257 tellurides, pooled over methods from PBE and r²SCAN to hybrids and G₀W₀, it took 0.2 eV off the gap in the median, and up to 0.6."]}, "run_times": {"this_calculation": ["VASP, AM05 single point, 2 runs (7 atoms): 31 s (16 k-points, spin-polarised, light settings) and 52 s (128 k-points) on 16 vCPUs (AMD EPYC).", "The learned potential PET-OMat, finite-difference Hessian to precondition DFT's relaxation, 2 runs (7 atoms): 6 s each on 4 vCPUs (AMD EPYC).", "VASP, AM05 relaxation, 2 runs (7 atoms, 3 steps): 2.1 min (36 k-points) and 2.9 min (75 k-points) on 16 vCPUs (AMD EPYC).", "VASP, AM05 single point with band energies (7 atoms, 75 k-points, bands at 123 k-points): 2.4 min on 16 vCPUs (AMD EPYC).", "Together these used 2.4 vCPU-hours."]}}